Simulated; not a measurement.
{"formula": "Cs2K2NaReO6", "space_group": "C2/m", "property": "effective masses", "method": {"name": "r²SCAN without spin–orbit coupling or phonons, as the bare bands' conductivity masses, averaged over each edge's carriers at 300 K", "program": "The DFT code and BoltzTraP2 26.3.1", "known_error": "We have no test on bands as narrow as its holes', whose masses depend strongly on the functional, and whose real carriers often hop as small polarons, while in our tests the electrons' masses of 12 semiconductors were 8% off HSE06's."}, "notes": ["A carrier's mass is the harmonic mean over directions.", "The distance to the next band is the least at one k-point, among the states within 0.1 eV of the edge.", "Spin–orbit coupling on its heavy atoms can change the masses markedly.", "Coordinates of k are in the reciprocal axes of the conventional cell.", "The remaining notes are on the crystal's structure and ground state.", "The gap in r²SCAN is typically 20 to 30% too narrow, by our tests."], "structure": {"cell": {"a": 6.363, "b": 11.287, "c": 6.784, "beta": 118.45}, "sites": [["Cs", "4g", 0, 0.3279, 0], ["K", "4h", 0, 0.1685, 0.5], ["Na", "2a", 0, 0, 0], ["Re", "2d", 0, 0.5, 0.5], ["O", "4i", 0.3256, 0, 0.6581], ["O", "8j", 0.2092, 0.3819, 0.6976]], "relaxed_in": "r²SCAN", "starting_structure": "a calculated one from the Open Quantum Materials Database"}, "values": {"electron_mass_mₑ": 1.4, "electron_masses_by_direction_mₑ": {"at 3° from [101]": 0.7, "along b": 2.0, "along [10−1]": 3.6}, "electron_density_of_states_mass_mₑ": 1.5, "effective_density_of_conduction_states_at_300_K_per_cm3": 4.5e+19, "conduction_bottom_at": "zone-boundary point k = (0, 1, 0)", "distance_to_the_next_conduction_band_eV": 0.47, "hole_mass_mₑ": 8.4, "hole_masses_by_direction_mₑ": {"at 5° from [10−1]": 5.2, "at 9° from [101]": 11, "along b": 14}, "hole_density_of_states_mass_mₑ": 15, "effective_density_of_valence_states_at_300_K_per_cm3": 1.5e+21, "valence_top_at": "zone-boundary point k = (0, 1, 0)", "distance_to_the_next_valence_band_eV": 0.0}, "ground_state": {"method": "r²SCAN", "program": "dft", "energy_above_hull_meV_per_atom": 38, "magnetic_order": "none"}, "run_times": {"this_property": ["r²SCAN single point with band energies, 5 runs (12 atoms, 48 k-points): from 6 s (bands at 78 k-points) to 27 s (bands at 292 k-points) on 16 vCPUs, summing to 87 s.", "BoltzTraP2, band interpolation and Boltzmann transport (12 atoms, 6 bands, 601 irreducible k-points): 6 s on 4 vCPUs (AMD EPYC).", "Together these used 24 vCPU-minutes."]}}